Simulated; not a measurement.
{"formula": "Zr4Ru7As6", "space_group": "Im-3m", "property": "Mössbauer parameters", "of": {"nucleus": "99Ru"}, "method": {"name": "r²SCAN", "program": "dft", "known_error": "In our tests its isomer shifts missed 11 measured ones by 0.06 mm/s on average, of a range of 1.9."}, "notes": ["The parameters are for atoms at rest. Velocities are for the γ ray of 89.4 keV. The coupling is eQVzz, for the excited level's tabulated quadrupole moment Q of +231 mb (Stone, IAEA, INDC(NDS)-0833, 2021). A site's number counts its element's sites in the structure's order.", "The isomer shift is against Ru metal, from the density at the nucleus by a straight line that is fitted to the measured shifts of 11 sites. Four of those are complex ions, which we calculated in salts of our own choice. We haven't compared this nucleus's calculated couplings with measured ones."], "structure": {"cell": {"a": 8.135}, "sites": [["Zr", "8c", 0.25, 0.25, 0.25], ["Ru", "2a", 0, 0, 0], ["Ru", "12d", 0.25, 0, 0.5], ["As", "12e", 0.3147, 0, 0]], "relaxed_in": "r²SCAN", "starting_structure": "a calculated one from the Alexandria database"}, "values": {"sites": {"Ru1": {"isomer_shift_mm_per_s": -0.67, "quadrupole_coupling_mm_per_s": 0}, "Ru2": {"isomer_shift_mm_per_s": -0.43, "quadrupole_coupling_mm_per_s": 0.15, "Vzz_1e21_V_per_m2": 2.0, "asymmetry": 0, "Vzz_axis": "along ⟨100⟩"}}, "mean_isomer_shift_mm_per_s": -0.46}, "ground_state": {"method": "r²SCAN", "program": "dft", "energy_above_hull_meV_per_atom": 0, "magnetic_order": "none"}, "notes_on_the_results": {"notes": ["By Löwdin's projections, Ru1's d orbitals hold 7.50 electrons; Ru2's d orbitals hold 7.46 electrons, and dxy + dx²−y² − (dxz + dyz)/2 − dz² is +0.09, with z along the axis of Vzz. These counts move charge from anions to cations, so they compare only between sites with like neighbours, and to about 0.03 electron. A positive imbalance makes Vzz more positive, but uneven p orbitals, which aren't counted, often outweigh it."]}, "run_times": {"this_property": ["r²SCAN single point with electric field gradients (17 atoms, 9×9×9 k-mesh): 15 s on 16 vCPUs (Intel Xeon).", "r²SCAN single point with electric field gradients (17 atoms, 7×7×7 k-mesh): 31 s on 4 vCPUs (Intel Xeon).", "r²SCAN single point (17 atoms, 7×7×7 k-mesh): 33 s on 4 vCPUs (Intel Xeon).", "Together these used 8.3 vCPU-minutes."]}}